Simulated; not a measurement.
{"formula": "Sr2Zn2O2SeS", "space_group": "P3m1", "property": "band gap under pressure", "method": {"name": "r²SCAN, from cells of slightly less and more volume with the shape and atoms relaxed, at 0 K", "program": "dft", "known_error": "In our tests of r²SCAN on nine mostly stiff crystals without moments, the gap's dE/d ln V was on average 1.0 eV from the measured one and its dE/dP 7 meV per GPa, though a soft crystal's error per GPa can be many times that."}, "notes": ["The remaining notes are on the crystal's structure and ground state.", "The gap in r²SCAN is typically 20 to 30% too narrow, by our tests."], "structure": {"cell": {"a": 3.968, "c": 11.684}, "sites": [["Sr", "1a", 0, 0, 0], ["Sr", "1b", "1/3", "2/3", 0.4887], ["Zn", "1c", "2/3", "1/3", 0.2643], ["Zn", "1c", "2/3", "1/3", 0.7754], ["O", "1c", "2/3", "1/3", 0.4257], ["O", "1c", "2/3", "1/3", 0.9369], ["Se", "1a", 0, 0, 0.6931], ["S", "1b", "1/3", "2/3", 0.1945]], "relaxed_in": "r²SCAN", "starting_structure": "a calculated one from the Open Quantum Materials Database"}, "values": {"gap_slope_with_pressure_meV_per_GPa": 58.8, "gap_slope_with_log_volume_eV": -3.84, "least_direct_gap_slope_with_log_volume_eV": -3.84, "hydrostatic_bulk_modulus_GPa": 65.3}, "ground_state": {"method": "r²SCAN", "program": "dft", "energy_above_hull_meV_per_atom": 3, "band_gap_eV": 2.54, "magnetic_order": "none"}, "notes_on_the_results": {"notes": ["With 2% less and more volume (steps of 0.02 in ln V), and the shape and atoms relaxed, the pressure changes by +1.37 and −1.24 GPa, which is a bulk modulus of 65.3 GPa. Each 1% of volume changes a by 0.27% and c by 0.46%.", "The r²SCAN gap changes by +75 meV when squeezed and by −78 meV when stretched, so dE/d ln V is −3.84 eV and dE/dP is 58.8 meV per GPa.", "The gap stays direct, so the least direct gap has nearly the same slope."]}, "run_times": {"this_property": ["r²SCAN relaxation in a fixed cell, 5 runs (8 atoms, 288 k-points): from 9 s (2 steps) to 24 s (5 steps) on 16 vCPUs, summing to 72 s.", "r²SCAN single point with band energies, 3 runs (8 atoms, 72 k-points, bands at 33 k-points): 12 to 14 s each on 4 vCPUs (AMD EPYC), summing to 38 s.", "Together these used 22 vCPU-minutes."]}}